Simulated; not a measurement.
{"formula": "Sr4LaTe5", "space_group": "I4/mmm", "property": "plasma frequency and Fermi velocity", "method": {"name": "r²SCAN+rVV10", "program": "The DFT code and BoltzTraP2 26.3.1", "known_error": "In our tests on 28 metals, its plasma frequencies missed the measured ones by 13% in the median and were mostly too high, most of all in the magnets Fe and FeSn, at 1.7 and 2.6 times the measured."}, "notes": ["BoltzTraP2 interpolated the bands from 157 irreducible k-points. The sums over the Fermi surface are at 300 K, without spin–orbit coupling. The plasma frequency is Drude's, unscreened. All electrons are taken to have one mean free path λ, which isn't calculated. Correlations that make electrons heavier are left out."], "values": {"plasma_frequency_eV": 2.04, "rms_fermi_velocity_1e5_m_per_s": 5.24, "resistivity_times_mean_free_path_1e-16_ohm_m2": 64.4, "lowest_plasma_frequency_eV": 0.68, "highest_plasma_frequency_eV": 2.45, "resistivity_times_mean_free_path_along_best_axis_1e-16_ohm_m2": 45.3, "resistivity_times_mean_free_path_along_worst_axis_1e-16_ohm_m2": 409}, "structure": {"cell": {"a": 4.667, "c": 33.144}, "sites": [["Sr", "4e", 0, 0, 0.1997], ["Sr", "4e", 0, 0, 0.4005], ["La", "2a", 0, 0, 0], ["Te", "2b", 0, 0, 0.5], ["Te", "4e", 0, 0, 0.0987], ["Te", "4e", 0, 0, 0.3003]], "relaxed_in": "r²SCAN+rVV10", "starting_structure": "a calculated one from the Alexandria database"}, "ground_state": {"method": "r²SCAN+rVV10", "program": "dft", "energy_above_hull_meV_per_atom": 19, "magnetic_order": "none"}, "notes_on_the_results": {"notes": ["The plasma frequency is 2.45 eV in the ab plane and 0.68 along c, with a root mean square of 2.04. On their own k-mesh, these sums have 0.21 states per eV and atom at the Fermi level.", "The resistivity times λ is 45.3 × 10⁻¹⁶ Ω m² in the ab plane and 409 along c, with a harmonic mean of 64.4."]}, "run_times": {"this_property": ["r²SCAN+rVV10 single point with band energies, 5 runs (10 atoms, 144 k-points): from 8 s (bands at 30 k-points) to 32 s (bands at 320 k-points) on 16 vCPUs (AMD EPYC), summing to 98 s.", "BoltzTraP2, band interpolation and Boltzmann transport, 3 runs (10 atoms, 3 bands): from 2 s (30 irreducible k-points) to 3 s (157 irreducible k-points) on 4 vCPUs (AMD EPYC), summing to 7 s.", "Together these used 27 vCPU-minutes."]}}